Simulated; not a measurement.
{"formula": "MnFe2PtN", "space_group": "P4/mmm", "property": "core-level shift in X-ray photoemission", "of": {"line": "Pt 4f", "reference": "platinum, in space group 225"}, "method": {"name": "r²SCAN without spin–orbit coupling, with a core electron lifted to the Fermi level on one atom in a supercell of 40 atoms, and the valence electrons relaxed (ΔSCF). Our own script subtracts the reference crystal's result", "program": "VASP 6.6.1", "known_error": "Our only tests on magnets were ten lines of Fe, Co, Ni, NiO, Co₃Sn₂S₂, CuBi₂O₄ and VN (to which r²SCAN gives moments), of which divalent Cu's lay 1.5 eV below the measured one, and the others from 0.7 below to 0.4 above, while in ionic oxides without moments most lines were about 1 eV too high."}, "notes": ["A positive shift is a higher binding energy than the reference's. The initial-state part is from the level's depth in the ground state, and the screening part is positive where the hole is screened less well than in the reference. Satellites, vibrations and surfaces are left out.", "The level's depth is from the crystal's own cell, and the screening part from two runs of the supercell with the same settings, with the hole and without. There the hole's atom is a species of its own, and the others may have softer PAW files.", "The reference was calculated at its measured structure.", "The remaining notes are on the crystal's structure and ground state.", "r²SCAN can give a metal moments that are too large, or that the real one lacks, and can choose the wrong order."], "structure": {"cell": {"a": 3.845, "c": 3.991}, "sites": [["Mn", "1a", 0, 0, 0], ["Fe", "2e", 0, 0.5, 0.5], ["Pt", "1c", 0.5, 0.5, 0], ["N", "1b", 0, 0, 0.5]], "relaxed_in": "r²SCAN", "starting_structure": "a calculated one from the Alexandria database"}, "values": {"binding_energy_from_the_fermi_level_eV": 71.49, "binding_energy_shift_eV": 0.42, "initial_state_part_eV": -0.14, "screening_part_eV": 0.55, "counted_from": "the Fermi level", "reference_counted_from": "the Fermi level"}, "ground_state": {"method": "r²SCAN", "program": "our DFT code", "energy_above_hull_meV_per_atom": 42, "magnetic_order": "ferromagnetic"}, "notes_on_the_results": {"notes": ["The spins were started in the crystal's ferromagnetic order. The reference, platinum, is calculated with no moments allowed, so any shift includes what the moments themselves do. The calculated moment on Pt, if it is real, would split the line into a multiplet. That is left out, since the level is averaged over both spins, so a spectrum's tallest peak may lie elsewhere. The hole changes its atom's valence moment from 0.4 to 0.1 μB. A real line then has satellites, and this is the energy of its best screened part."]}, "run_times": {"this_property": ["VASP, r²SCAN ground state with its core levels, 2 runs: 17 s (1 atom, 24×24×24 k-mesh) and 2.1 min (5 atoms, 1,458 k-points, spin-polarised) on 16 vCPUs (AMD EPYC).", "VASP, r²SCAN ΔSCF core-level binding energy from a ground state and a core-hole run, 2 runs: 4.8 min (27 atoms, 4×4×4 k-mesh) and 15 min (40 atoms, 45 k-points, spin-polarised) on 16 vCPUs (AMD EPYC).", "Together these used 6.0 vCPU-hours.", "Its runs, timed or not, include those on its reference."]}}